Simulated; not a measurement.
{"formula": "Ca2Pt3O8", "space_group": "R-3m", "property": "Seebeck coefficient against doping and temperature", "of": {"carriers": "holes"}, "method": {"name": "Boltzmann equation at a constant relaxation time, on r²SCAN's bands with spin–orbit coupling", "program": "The DFT code and BoltzTraP2 26.3.1"}, "notes": ["BoltzTraP2 interpolated the bands from 135 k-points that symmetry leaves distinct, and misses further points near the edges by about 1 meV.", "Each mass is that of one parabolic band with as many holes and the same conductivity or Seebeck coefficient.", "The values without an axis are for grains of all orientations side by side.", "While one sign of carrier conducts, the coefficient depends on how the relaxation time changes with energy, and not on its length. The second set of values has scattering in proportion to the density of states, which in doped crystals missed measurements by more, nearly always falling short, and sometimes had the wrong sign.", "The highest power factor is sought among the dopings of 10¹⁷ to 10²¹ per cm³ that give the coefficient the carriers' own sign, and leave the Fermi level within 0.5 eV of the gap.", "Doping only moves the Fermi level in the static crystal's bands, which is crude at 10²¹ per cm³. Phonon drag and polarons are left out, and whether the crystal can be so doped or so heated isn't calculated.", "The remaining notes are on the crystal's structure and ground state.", "In our tests on compounds of Rh, Ir, Pd, Pt or Au with oxygen or a halogen, the gap in r²SCAN was typically 30 to 50% narrower than HSE06's, which may itself be too wide."], "caution": "Some of these results are doubtful; see the notes after them.", "structure": {"cell": {"a": 6.223, "c": 15.366}, "sites": [["Ca", "6c", 0, 0, 0.3548], ["Pt", "9d", 0.5, 0, 0.5], ["O", "6c", 0, 0, 0.1045], ["O", "18h", 0.149, 0.851, 0.2377]], "relaxed_in": "r²SCAN", "starting_structure": "a measured one from the Crystallography Open Database"}, "values": {"net_doping_per_cm3": [1e+18, 1e+19, 1e+20, 1e+21], "seebeck_coefficient_microvolt_per_K": {"300 K": [647, 449, 255, 91], "600 K": [731, 532, 335, 147], "900 K": [730, 571, 374, 178]}, "seebeck_coefficient_with_scattering_by_density_of_states_microvolt_per_K": {"300 K": [590, 392, 201, 42], "600 K": [675, 477, 280, 95], "900 K": [700, 528, 331, 140]}, "seebeck_coefficient_by_axis_microvolt_per_K": {"a": {"300 K": [649, 451, 257, 97], "600 K": [740, 542, 345, 160], "900 K": [747, 583, 386, 191]}, "c": {"300 K": [643, 445, 250, 80], "600 K": [712, 513, 315, 120], "900 K": [692, 543, 345, 144]}}, "conductivity_over_relaxation_time_1e18_per_ohm_m_s": {"300 K": [0.0077, 0.077, 0.76, 6.5], "600 K": [0.0058, 0.058, 0.57, 4.9], "900 K": [0.0043, 0.042, 0.42, 3.6]}, "conductivity_over_relaxation_time_by_axis_1e18_per_ohm_m_s": {"a": {"300 K": [0.0074, 0.074, 0.73, 6.4], "600 K": [0.0058, 0.058, 0.57, 5.0], "900 K": [0.0046, 0.045, 0.44, 4.0]}, "c": {"300 K": [0.0084, 0.084, 0.82, 6.7], "600 K": [0.0058, 0.058, 0.56, 4.5], "900 K": [0.0039, 0.037, 0.37, 3.0]}}, "undoped_seebeck_coefficient_microvolt_per_K": {"900 K": -434}, "undoped_seebeck_coefficient_with_scattering_by_density_of_states_microvolt_per_K": {"900 K": -279}, "undoped_seebeck_coefficient_by_axis_microvolt_per_K": {"a": {"900 K": -376}, "c": {"900 K": -540}}, "undoped_conductivity_over_relaxation_time_1e18_per_ohm_m_s": {"900 K": 0.0013}, "undoped_conductivity_over_relaxation_time_by_axis_1e18_per_ohm_m_s": {"a": {"900 K": 0.0013}, "c": {"900 K": 0.0014}}, "undoped_carriers_of_each_sign_per_cm3": {"900 K": 9e+16}, "fermi_level_below_the_valence_band_top_eV": {"300 K": [-0.13, -0.07, -0.01, 0.09], "600 K": [-0.32, -0.21, -0.08, 0.06], "900 K": [-0.54, -0.37, -0.19, 0.01]}, "conductivity_mass_in_electron_masses": {"300 K": [3.6, 3.6, 3.7, 4.3], "600 K": [4.8, 4.9, 4.9, 5.8], "900 K": [6.7, 6.7, 6.8, 7.7]}, "seebeck_mass_in_electron_masses": {"300 K": [3.3, 3.3, 3.3, 3.2], "600 K": [3.1, 3.1, 3.1, 3.0], "900 K": [2.8, 2.8, 2.8, 2.6]}, "highest_power_factor_over_relaxation_time_1e10_W_per_m_K2_s": {"300 K": 6.4, "600 K": 11, "900 K": 12}, "doping_at_that_power_factor_per_cm3": {"300 K": 4e+20, "600 K": 7e+20, "900 K": 9e+20}, "seebeck_coefficient_at_that_power_factor_microvolt_per_K": {"300 K": 149, "600 K": 177, "900 K": 191}, "gap_of_these_bands_eV": 1.5}, "ground_state": {"method": "r²SCAN", "program": "dft", "energy_above_hull_meV_per_atom": 0, "magnetic_order": "none"}, "notes_on_the_results": {"notes": ["The undoped crystal's own electrons and holes change the coefficient by 10 μV/K or more up to 10¹⁸ per cm³ at 900 K, and the second set's often at heavier doping and lower temperature too. Those values hang on the gap, and on giving electrons and holes the same relaxation time. r²SCAN usually makes a gap too narrow. HSE06 gives these bands a gap of 2.98 eV.", "The bands have a gap of 1.50 eV, against a gap of 1.44 eV without spin–orbit coupling.", "Within 0.3 eV of their top, the valence bands have maxima at Γ (one valley).", "The undoped values hang on the gap, and the coefficient above all on the assumption that electrons and holes have the same relaxation time. At 900 K they hold only for a perfect crystal, since a real one's defects can outnumber so few carriers. At 300 and 600 K the gap is too wide for the sums to give them.", "The remaining notes are on the crystal's structure and ground state.", "Learned potentials relaxed some other structures of this formula and put them higher, and DFT didn't calculate them, so one may still be lower."], "on_the_method": {"known_error": "In our only tests with gaps over 1 eV in r²SCAN, on three oxides and TiCoSb, whose gaps reach 2.2 eV, it fell short of all 14 measured coefficients, typically by a third."}}, "run_times": {"this_property": ["r²SCAN+SOC single point with band energies, 3 runs (13 atoms, 4×4×4 k-mesh): from 10 s (bands at 10 k-points) to 27 s (bands at 129 k-points) on 16 vCPUs (AMD EPYC), summing to 50 s.", "BoltzTraP2, band interpolation and Boltzmann transport (13 atoms, 8 bands, 135 irreducible k-points): 5 s on 4 vCPUs (AMD EPYC).", "BoltzTraP2, band interpolation and search for valleys (13 atoms, 8 bands, 135 irreducible k-points): 2 s on 4 vCPUs (AMD EPYC).", "Together these used 14 vCPU-minutes."]}}